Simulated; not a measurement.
{"formula": "Ca2Sc3Sb4", "space_group": "P2_1/c", "property": "relaxed structure and formation energy", "method": {"name": "r²SCAN+rVV10", "program": "dft", "known_error": "On compounds with a large volume per atom in our tests, it missed measured formation enthalpies by 0.06 eV per atom and volumes by 1.7% on average. Its competing phases and elements may have used any of our builds. Put on one zero, their energies agreed within 0.13 meV per atom in nine of ten, but about one magnetic run in fifty ended in another state."}, "notes": ["A learned potential took the relaxation's first steps, and DFT finished it. No distortion of lower symmetry was looked for, except any that an order of spins or orbitals brings, so the crystal may be unstable against one.", "The values with spin–orbit coupling rest on a further run, with no atom moved and the spins started along c. All the others leave it out.", "The hull is built from a list of measured and predicted phases of these elements, in the same method. Most of those were relaxed by a learned potential and then loosely by DFT, which in a few left the potential's cell as it was.", "In our tests the cohesive energies of 22 transition metals missed by 0.4 eV per atom on average, and a compound carries its elements' errors in proportion.", "The states at the Fermi level are averaged over about 0.1 eV.", "A label such as Sc1 counts that element's sites, in the structure's order.", "The formation energy is relative to fcc Ca, hcp Sc (ferromagnetic in r²SCAN+rVV10, unlike the real metal; the moments lower that metal by about 40 meV per Sc atom) and rhombohedral Sb.", "Our list of phases has no other structure of this formula, so none was compared."], "caution": "Some of these results are doubtful; see the notes after them.", "values": {"formation_energy_eV_per_atom": -1.151, "energy_above_hull_meV_per_atom": 3, "cohesive_energy_eV_per_atom": 4.29, "band_gap_eV": 0.0, "states_at_fermi_level_per_eV_per_atom": 0.45, "unenhanced_sommerfeld_coefficient_mJ_per_K2_per_mol_of_atoms": 1.06, "density_g_per_cm3": 5.04, "volume_Å3_per_atom": 25.72, "magnetic_order": "ferromagnetic", "kind_of_order_is_decided_in_this_method": true, "net_moment_μB_per_formula_unit": 0.93, "formation_energy_with_spin_orbit_eV_per_atom": -1.151, "band_gap_with_spin_orbit_eV": 0.0, "states_at_fermi_level_with_spin_orbit_per_eV_per_atom": 0.45, "dimensions_of_bonding": 3, "is_polar": false, "nearest_neighbours_Å": {"Sc–Sb": 2.9, "Ca–Sb": 3.03}, "neighbours": {"Ca": "7 Sb at 3.03 to 3.57 Å and 4 Sc at 3.62 to 3.73 Å", "Sc1": "6 Sb (2 at 3.00, 2 at 3.01 and 2 at 3.04 Å), 4 Sc (2 at 3.50 and 2 at 3.57 Å) and 4 Ca (2 at 3.70 and 2 at 3.73 Å)", "Sc2": "6 Sb at 2.90 to 3.08 Å, 2 Sc at 3.50 and 3.57 Å and 2 Ca at 3.62 and 3.68 Å", "Sb1": "5 Sc at 2.90 to 3.04 Å, 3 Ca (1 at 3.03, 1 at 3.42 and 1 at 3.47 Å) and 1 Sb at 3.35 Å", "Sb2": "4 Sc at 2.94 to 3.08 Å and 4 Ca at 3.12 to 3.57 Å"}, "shortest_distances_of_other_pairs_Å": {"Ca–Ca": 3.99}, "lowest_mixture_of_other_formulas": [{"formula": "Ca3ScSb3", "space_group": "R3c", "share_of_atoms": 0.518, "formation_energy_eV_per_atom": -1.216, "structure_is_from": "our own calculations"}, {"formula": "ScSb", "space_group": "Fm-3m", "share_of_atoms": 0.333, "formation_energy_eV_per_atom": -1.13, "structure_is_from": "the Materials Project"}, {"formula": "Sc5Sb3", "space_group": "Pnma", "share_of_atoms": 0.148, "formation_energy_eV_per_atom": -0.991, "structure_is_from": "the Materials Project"}], "energy_above_that_mixture_meV_per_atom": 3}, "structure": {"cell": {"a": 8.03, "b": 7.952, "c": 7.919, "beta": 113.73}, "sites": [["Ca", "4e", 0.3111, 0.177, 0.4545], ["Sc", "2a", 0, 0, 0], ["Sc", "4e", 0.2502, 0.6468, 0.2565], ["Sb", "4e", 0.0009, 0.6513, 0.853], ["Sb", "4e", 0.4043, 0.547, 0.6675]], "relaxed_in": "r²SCAN+rVV10", "before_relaxation": {"source": "a guess, made by putting other elements into another crystal's structure, and relaxing or resizing it with learned potentials", "space_group": "P2_1/c", "cell": {"a": 8.073, "b": 8.064, "c": 7.949, "beta": 113.93}, "sites": [["Ca", "4e", 0.3138, 0.1795, 0.4509], ["Sc", "2a", 0, 0, 0], ["Sc", "4e", 0.2501, 0.6378, 0.2553], ["Sb", "4e", 0.004, 0.6543, 0.8533], ["Sb", "4e", 0.4053, 0.5534, 0.6677]]}}, "notes_on_the_results": {"notes": ["The relaxed crystal is itself among the listed phases, one built by analogy with a form of Ca₂Sc₃Sn₄.", "DFT often gives a metal weak moments that the real one lacks, so this one's may not be real."]}, "run_times": {"relaxation_and_ground_state": ["The learned potential PET-MAD, first guess at the structure, which DFT may not use (18 atoms): 9 s on 4 vCPUs (Intel Xeon).", "r²SCAN+rVV10 single point, 13 runs: from 8 s (18 atoms, 72 k-points, light settings) to 50 s (36 atoms, 40 k-points, spin-polarised, light settings) on 16 vCPUs (AMD EPYC), summing to 5.7 min.", "r²SCAN+rVV10 relaxation (18 atoms, 90 k-points, spin-polarised, 5 steps): 53 s on 16 vCPUs (AMD EPYC).", "r²SCAN+rVV10 single point with band energies (18 atoms, 192 k-points, bands at 180 k-points, spin-polarised): 1.9 min on 16 vCPUs (AMD EPYC).", "r²SCAN+rVV10 single point with density of states (18 atoms, 48 k-points, 384-point k-mesh for the density of states, spin-polarised): 55 s on 16 vCPUs (AMD EPYC).", "r²SCAN+rVV10+SOC single point with density of states (18 atoms, 48 k-points, 384-point k-mesh for the density of states): 3.0 min on 16 vCPUs (AMD EPYC).", "Together these used 3.3 vCPU-hours."]}}